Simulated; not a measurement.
{"formula": "RbAg3GeS4", "space_group": "P2_1/m", "property": "effective masses", "method": {"name": "r²SCAN+rVV10 without spin–orbit coupling or phonons, as the bare bands' conductivity masses, averaged over each edge's carriers at 300 K", "program": "The DFT code and BoltzTraP2 26.3.1", "known_error": "In our tests against HSE06 with spin–orbit coupling, r²SCAN's mean masses were 8% off for the electrons of 12 semiconductors and 13% off for the holes of nine, which were mostly too light."}, "notes": ["A carrier's mass is the harmonic mean over directions.", "The distance to the next band is the least at one k-point, among the states within 0.1 eV of the edge.", "Coordinates of k are in the reciprocal axes of the conventional cell.", "The remaining notes are on the crystal's structure and ground state.", "r²SCAN+rVV10 puts Cu's and Ag's filled d levels too high, so such a compound's gap is typically 0.6 to 1.1 eV too narrow, and can close."], "structure": {"cell": {"a": 6.309, "b": 7.274, "c": 9.978, "beta": 105.23}, "sites": [["Rb", "2e", 0.1567, 0.25, 0.3528], ["Ag", "2e", 0.5692, 0.25, 0.6966], ["Ag", "4f", 0.3084, 0.5493, 0.0442], ["Ge", "2e", 0.129, 0.25, 0.7758], ["S", "2e", 0.0414, 0.25, 0.982], ["S", "2e", 0.8609, 0.25, 0.5858], ["S", "4f", 0.3318, -0.0027, 0.7737]], "relaxed_in": "r²SCAN+rVV10", "starting_structure": "a calculated one from the Open Quantum Materials Database"}, "values": {"electron_mass_mₑ": 0.32, "electron_masses_by_direction_mₑ": {"along b": 0.29, "at 16° from the normal to the bc plane": 0.33, "at 16° from c": 0.34}, "electron_density_of_states_mass_mₑ": 0.31, "effective_density_of_conduction_states_at_300_K_per_cm3": 4.3e+18, "conduction_bottom_at": "Γ", "distance_to_the_next_conduction_band_eV": 0.58, "hole_mass_mₑ": 1.1, "hole_masses_by_direction_mₑ": {"along b": 0.41, "at 12° from [101]": 7.5, "at 14° from [10−1]": 15}, "hole_density_of_states_mass_mₑ": 3.7, "effective_density_of_valence_states_at_300_K_per_cm3": 1.8e+20, "valence_top_at": "near k = (0.32, 0, −0.34)", "distance_to_the_next_valence_band_eV": 0.09}, "ground_state": {"method": "r²SCAN+rVV10", "program": "dft", "energy_above_hull_meV_per_atom": 52, "magnetic_order": "none"}, "run_times": {"this_property": ["r²SCAN+rVV10 single point with band energies, 6 runs (18 atoms, 24 k-points): from 6 s (bands at 48 k-points) to 46 s (bands at 320 k-points) on 16 vCPUs, summing to 2.5 min.", "r²SCAN+rVV10 single point with band energies (18 atoms, 24 k-points, bands at 1 k-point): 15 s on 4 vCPUs (Intel Xeon).", "BoltzTraP2, band interpolation and Boltzmann transport (18 atoms, 4 bands, 484 irreducible k-points): 15 s on 4 vCPUs (AMD EPYC).", "Together these used 41 vCPU-minutes."]}}